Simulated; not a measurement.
{"formula": "MgZn3Se4", "space_group": "P-43m", "property": "a dopant's or impurity's charge states, levels and formation energy", "of": {"defect": "Cd on Mg's site"}, "series": ["Guests on Mg's site in MgZn3Se4 (P-43m)", "Cd on Mg's site in different crystals"], "results": {"r²SCAN": {"method": {"name": "r²SCAN supercell at one k-point, searched from several starting structures in PBEsol, corrected for its size, and set against HSE06's band edges, with the energies of the states that are stable or nearly so from a larger supercell of 96 atoms", "program": "VASP 6.6.1 for the supercells and the alignment of the band edges, and our DFT code for the host's permittivities, gap in HSE06 and competing phases, with our own scripts for the search, the relaxations and the size correction", "known_error": "As it's run here, against 16 measured levels of s and p elements on a site (12 in Si or Ge), this method was 0.09 eV off on average, or 7% of the gap (34% at worst), where guessing mid-gap is 31% off. That passed our mark. It gave no value for 2 more. The tests of the method as it's run here weren't blind: the calculation, and our rules for which values count, were refined after results on those cases had been seen, though nothing was fitted to them. Formation energies were checked only for 8 interstitial 3d metals in Si, and were 0.43 eV (16%) from measured ones on average, and mostly too low.", "formation_energies": "They are VASP's, all lowered by 0.04 eV, which is our DFT code's difference from it on single points at a charge of 0, each with its own elements. That is because VASP's PAW files here are lighter."}, "values": {"host_band_gap_in_HSE06_eV": 2.64, "stable_charges": [0], "transition_levels": [], "formation_energy_with_fermi_level_at_valence_band_top_eV": {"+2": 0.9, "0": 0.0}, "formation_energy_with_fermi_level_in_mid_gap_eV": 0.0, "growth_for_these_energies": {"favours_the_defect": "most", "chemical_potentials_from_elements_at_0_K_eV": {"Cd": -1.49, "Mg": -2.91}, "in_equilibrium_with": ["the phases into which the crystal would decompose, in its place", "solid CdSe from the Materials Project", "solid MgSe from the Materials Project"]}}, "bader_charges": {"method": "Bader's partition of r²SCAN's density in our DFT code, on VASP's structures and spins, in units of e. They are usually much smaller than formal charges.", "by_the_cell's_charge": {"0": {"guest": 0.8, "atom_that_it_replaces": 1.64, "nearest_neighbours": [{"element": "Se", "count": 4, "mean_charge": -0.83, "in_the_perfect_crystal": -1.04}]}}}, "second_code": {"method": "Our DFT code repeated the stable states in r²SCAN as single points on VASP's structures and spins, with its own PAW files and its own energies of the elements. It then searched each for a lower electronic state, with the spin free and the atoms held. The structures, the band edges, any change in a larger supercell and any hydrogen-like estimate are taken from the first calculation, so those aren't checked.", "formation_energy_from_the_elements_in_mid_gap": {"VASP_eV": 1.45, "dft_eV": 1.41, "difference_as_percent": -2.8}, "search_by_charge": {"0": "It found no state more than 0.05 eV lower."}}}, "HSE06": {"method": {"name": "HSE06 supercell at one k-point, with the atoms relaxed from where r²SCAN left them after a search in PBEsol, and corrected for its size, with r²SCAN's changes of energy in a larger supercell of 96 atoms", "program": "Our DFT code, after the semilocal runs in VASP 6.6.1, with our own scripts for the search, the relaxations and the size correction", "known_error": "As it's run here, against 18 measured levels of s and p elements on a site (13 in Si or Ge), this method was 0.08 eV off on average, or 9% of the gap (36% at worst), and mostly too high, where guessing mid-gap is 32% off. That passed our mark. The tests of the method as it's run here weren't blind: the calculation, and our rules for which values count, were refined after results on those cases had been seen, though nothing was fitted to them."}, "values": {"host_band_gap_eV": 2.64, "stable_charges": [0], "transition_levels": []}}, "DD-RSH-CAM": {"method": {"name": "DD-RSH-CAM supercell at one k-point, with the atoms relaxed from where r²SCAN left them after a search in PBEsol, and corrected for its size, with r²SCAN's changes of energy in a larger supercell of 96 atoms", "program": "Our DFT code, after the semilocal runs in VASP 6.6.1, with our own scripts for the search, the relaxations and the size correction", "known_error": "As it's run here, against 16 measured levels of s and p elements on a site (13 in Si or Ge), this method was 0.10 eV off on average, or 10% of the gap (42% at worst), and mostly too high, where guessing mid-gap is 31% off. That passed our mark. It gave no value for 2 more. The tests of the method as it's run here weren't blind: the calculation, and our rules for which values count, were refined after results on those cases had been seen, though nothing was fitted to them."}, "values": {"host_band_gap_eV": 3.37, "stable_charges": [0], "transition_levels": []}}}, "agreement": "The functionals r²SCAN, HSE06 and DD-RSH-CAM agree that this defect stays neutral, with no donor or acceptor level. These results aren't independent: the hybrids start from r²SCAN's structures and spins, or from each other's, and try no other charge, and r²SCAN takes HSE06's band edges.", "formation_energy_from_the_elements_in_mid_gap": {"about": "The guest comes from its element at 0 K, and any atom that it replaces returns to its own, so no compound limits their chemical potentials. The Fermi level is in the middle of HSE06's gap, and each method has its own lowest charge there. The elements have r²SCAN's structures and magnetic orders in each method, but for weak moments and moves worth under 0.05 eV, and any change that r²SCAN found in a larger supercell is added in each. Unless it's noted otherwise, the r²SCAN and rev-vdW-DF2 values are VASP's, shifted by our DFT code's difference from it on single points in r²SCAN. The HSE06 value comes from the same code and supercells as its levels, with no dispersion forces. The rev-vdW-DF2 value comes from single points in VASP on r²SCAN's structures and spins, at each charge within 0.5 eV of the lowest in r²SCAN. HSE06's and rev-vdW-DF2's formation energies haven't been checked against measurements.", "r²SCAN": {"program": "VASP, shifted towards our DFT code", "charge": 0, "energy_eV": 1.41}, "HSE06": {"program": "our DFT code", "charge": 0, "energy_eV": 1.34, "by_charge_with_fermi_level_at_valence_band_top_eV": {"0": 1.34}}, "rev-vdW-DF2": {"program": "VASP, shifted towards our DFT code", "charge": 0, "energy_eV": 1.43}, "agreement": {"on_the_sign": "they agree", "spread_eV": 0.09, "spread_as_percent_of_the_mean_size": 6}}, "explaining_quantities": {"about": "These are for the first supercell, and the charges that came out stable, except those whose energy is only an estimate. Each functional relaxes from the last one's structure, and stops once it's predicted to gain under 8 meV more (16 in r²SCAN, after its first step), so distances may be a few hundredths of an Å off its own minimum, or still the last one's. One k-point can split bonds that should be equal, by as much as 6% for a soft centre in a narrow gap, and so a splitting of that size doesn't show a real distortion. A guest's move off its site may be false too. Orbitals are Kohn–Sham ones at the supercell's one k-point, which misses the band edges, and count from that functional's own valence-band top with no correction for the cell's charge, so they aren't transition levels. The nearest atoms needn't all be bonded.", "host_band_edges_on_r²SCAN's_structure_with_the_mean_potentials_aligned": {"r²SCAN": {"valence_band_top_eV": 0.0, "conduction_band_bottom_eV": 2.12}, "HSE06": {"valence_band_top_eV": -0.35, "conduction_band_bottom_eV": 2.29}}, "host_static_permittivity_in_r²SCAN_principal_values": [8.8, 8.8, 8.8], "r²SCAN": {"moments_and_shares": "within VASP's atomic spheres", "nearest_atoms_of_the_replaced_atom_Å": {"Se": [2.54, 2.54, 2.54, 2.54]}, "by_charge": {"0": {"nearest_atoms_Å": {"Se": [2.63, 2.63, 2.63, 2.64]}, "guest_off_its_site_Å": 0.0, "largest_move_of_a_host_atom_Å": 0.09, "the_cell's_moment_μB": 0, "highest_filled_orbital": {"eV": -0.36, "percent_on_the_guest": 3}, "lowest_empty_orbital": {"eV": 3.55, "percent_on_the_guest": 4}}}}, "HSE06": {"moments_and_shares": "Hirshfeld's and Voronoi's, in our DFT code", "nearest_atoms_of_the_replaced_atom_Å": {"Se": [2.54, 2.54, 2.54, 2.54]}, "by_charge": {"0": {"nearest_atoms_Å": {"Se": [2.61, 2.61, 2.61, 2.61]}, "guest_off_its_site_Å": 0.01, "largest_move_of_a_host_atom_Å": 0.07, "the_cell's_moment_μB": 0, "highest_filled_orbital": {"eV": -0.38, "percent_on_the_guest": 3}, "lowest_empty_orbital": {"eV": 4.15, "percent_on_the_guest": 5}}}}, "DD-RSH-CAM": {"moments_and_shares": "Hirshfeld's and Voronoi's, in our DFT code", "nearest_atoms_of_the_replaced_atom_Å": {"Se": [2.53, 2.53, 2.53, 2.53]}, "by_charge": {"0": {"nearest_atoms_Å": {"Se": [2.59, 2.59, 2.59, 2.59]}, "guest_off_its_site_Å": 0.0, "largest_move_of_a_host_atom_Å": 0.07, "the_cell's_moment_μB": 0, "highest_filled_orbital": {"eV": -0.37, "percent_on_the_guest": 2}, "lowest_empty_orbital": {"eV": 4.88, "percent_on_the_guest": 5}}}}}, "structure": {"host": {"relaxed_in": "r²SCAN", "relaxed_by": "our DFT code", "cell": {"a": 5.738}, "sites": [["Mg", "1a", 0, 0, 0], ["Zn", "3c", 0, 0.5, 0.5], ["Se", "4e", 0.2562, 0.2562, 0.2562]], "starting_structure": "an ordered model of a disordered alloy, made by putting other elements into a structure from the Materials Project or the Crystallography Open Database and relaxing it with the learned potential PET-OMat"}, "defect_in_r²SCAN": {"supercell_vectors_Å": [[-5.738, -5.738, 5.738], [-5.738, 5.738, 5.738], [-5.738, 0.0, -11.475]], "the_16_nearest_atoms_from_the_guest_by_charge_Å": {"0": [["Se", 1.52, 1.51, 1.52], ["Se", 1.52, -1.53, -1.52], ["Se", -1.52, 1.52, -1.52], ["Se", -1.52, -1.53, 1.52], ["Zn", 0.0, 2.87, 2.89], ["Zn", -2.89, 2.87, 0.01], ["Zn", 0.01, 2.87, -2.88], ["Zn", 2.89, 2.87, 0.0], ["Zn", 2.88, -0.01, -2.88], ["Zn", -2.88, -0.01, 2.88], ["Zn", -2.88, -0.02, -2.88], ["Zn", 2.88, -0.01, 2.89], ["Zn", 2.88, -2.89, 0.01], ["Zn", -0.01, -2.89, -2.88], ["Zn", 0.0, -2.89, 2.88], ["Zn", -2.88, -2.89, -0.01]]}}}, "notes": {"on all the methods": ["Charges from +2 to −2 were calculated, in a supercell of 48 atoms whose images lie 9.9 Å apart. There, at one mean-value k-point, away from Γ, VASP relaxed 23 defect structures with PBEsol, and then, with r²SCAN, the best at each charge that the defect held. A relaxation stops, often at its first step in the second functional, once it is predicted to gain under 4 meV more in the first or 8 meV in the second (16 after its first step), and that gain is counted. One that runs out of steps may have up to 50 meV left. The size correction (after Kumagai and Oba) uses a static permittivity of 8.8. Of the structures in PBEsol, 4 began from random distortions, at a charge of 0. Where PBEsol left other forms near the best there, the lowest few were relaxed in r²SCAN too. Last, one in PBEsol began from the best structure of a nearby charge. That stage found no clearly lower state that is counted.", "An electron that might trap itself beside it wasn't sought.", "Only the nearest neighbours are listed, so longer bonds may be left out.", "Every value leaves out spin–orbit coupling, which in r²SCAN narrows the host's gap by 0.12 eV (6%).", "The host was relaxed with its symmetry kept. On a coarser k-mesh that both codes took, VASP's gap with the supercell's PAW files differs from our DFT code's in HSE06 by −0.017 eV (−0.7%), and in DD-RSH-CAM by −0.040 eV (−1.2%).", "DD-RSH-CAM's share of exact exchange comes from the electronic permittivity in r²SCAN, and wasn't made self-consistent. Fitted to the screening in the random-phase approximation on r²SCAN's bands, its inverse range is 1.21 Å⁻¹.", "The search can still miss a lower structure. In 91 settled defects of a random sample, twelve further random starting structures at each charge that they held lowered the least energy at some Fermi level by over 0.1 eV in 11, in r²SCAN's first supercell. The median of those falls was 0.4 eV (17% of the gap), and the largest 1.9 eV. Counting unstable charges too, 27 of 424 states fell by over 0.1 eV. This record's values include no such further random structures.", "To scale any error here, 0.1 eV is 3.8% of this crystal's gap in HSE06. The tests and other runs of ours that the methods' notes cite mostly used earlier builds of the programs."], "on r²SCAN": ["Aligned by the mean electrostatic potential, HSE06's valence-band top lies 0.35 eV below r²SCAN's, and its conduction-band bottom 0.17 eV above r²SCAN's, whose gap is 2.12 eV with the supercell's settings. Unless it is said below, a deep level stays put while those edges move, so its depth changes by that edge's shift.", "With r²SCAN, VASP also relaxed the states that are stable or nearly so in a larger supercell, of 96 atoms whose images lie 14.1 Å apart, and corrected them likewise. That changed their energies by 0.00 eV at 0. The results include those changes, while the structures are the first cell's. Any other charge takes the change of the nearest one that was repeated. Counting from the valence-band top, the first cell alone gave no level in the gap.", "The defect is neutral at every Fermi level, with no level in the gap. No positive state was found to be stable in the gap (though the crossing (+2/0) lies only 0.45 eV inside the valence band).", "At a charge of 0, it has 4 Se at 2.63 Å, where Mg had 4 Se at 2.55 Å.", "These energies put the crystal 14 meV per atom above its competing phases of other formulas, which is within the functional's error, so it is taken as level with them, which narrows the chemical potentials' range or fixes them.", "With the Fermi level at the valence-band top, the formation energy is 4.20 eV at a charge of −1 and 7.67 eV at −2. By these runs those charges are never stable, and in a larger cell the defect may not keep them.", "HSE06 often makes so wide a gap too narrow, by a few tenths of an eV or, in the widest, by over 2 eV, so levels may lie further from one edge or both than is given, and one just inside the true gap may be missed. The edges' error also passes into the formation energies of charged states, and of those with a shallow or localised carrier.", "The chemical potentials rest on energies at 0 K in r²SCAN, by our DFT code, of the elements, the host and any competing phases, each relaxed within its symmetry and searched for lower magnetic states in small cells. Those phases were picked from lists of known and predicted crystals by earlier calculations and learned potentials' estimates, so one may have been missed. Unmeasured cells that seem to be only the host with a little of the guest weren't counted.", "The formation energy depends only on the difference between the two chemical potentials, and other pairs may give the same."], "on HSE06": ["Our DFT code then relaxed the perfect cell and four of the defect's structures in HSE06, on the same lattice. The perfect cell's atoms hardly moved. The valence-band top and the gap of 2.64 eV are HSE06's by our DFT code for the crystal's own cell, whose atoms were relaxed likewise, but on a k-mesh and with its symmetry kept. That hardly changed the gap.", "At each structure's end our DFT code searched for a lower electronic state, with the net spin free. The atoms were held in that search, so it can miss a state that is lower only once they have moved. For the states that count it found none more than 0.03 eV lower.", "With r²SCAN, VASP also relaxed the states that are stable or nearly so in a larger supercell, of 96 atoms whose images lie 14.1 Å apart, and corrected them likewise. That changed their energies by 0.00 eV at 0. HSE06 wasn't run in that cell, and its energies at those charges are given the same changes. Any other charge takes the change of the nearest one that was repeated.", "The defect is neutral at every Fermi level, with no level found in the gap. No positive state was found to be stable in the gap (though the crossing (+2/0) lies only 0.39 eV inside the valence band). No negative state was found to be stable in the gap.", "Counting from the valence-band top, the study from r²SCAN's energies, in the same gap, has no level in the gap.", "At a charge of 0, it has 4 Se at 2.61 Å, where Mg had 4 Se at 2.55 Å.", "At a charge of +2 it can rearrange, but the best such structure that was found misses being stable by 0.77 eV where it comes nearest: it has 4 Se at 2.50 to 2.72 Å, where Mg had 4 Se at 2.55 Å, and lies 0.6 Å off the site, and 2 Se atoms have moved 0.9 to 1.0 Å off their sites, and two Se have formed a bond of 2.42 Å.", "The defect's own relaxation in HSE06 gained 0.02 eV at +2, 0.01 eV at 0, 0.01 eV at −1 and 0.28 eV at −2.", "HSE06 often makes so wide a gap too narrow, by a few tenths of an eV or, in the widest, by over 2 eV, so levels may lie further from one edge or both than is given, and one just inside the true gap may be missed."], "on DD-RSH-CAM": ["Our DFT code then relaxed the perfect cell and four of the defect's structures in DD-RSH-CAM, on the same lattice. The perfect cell's atoms moved by up to 0.02 Å, which gained 0.03 eV, and the defect's structures were given the same moves beforehand. The valence-band top and the gap of 3.37 eV are DD-RSH-CAM's by our DFT code for the crystal's own cell, whose atoms were relaxed likewise, but on a k-mesh and with its symmetry kept. That widened the gap by 0.01 eV. DD-RSH-CAM's share of exact exchange falls from 100% at short range to 17% at long range, which is the inverse of the crystal's electronic permittivity, and is half way between at 0.4 Å.", "At each structure's end our DFT code searched for a lower electronic state, with the net spin free. The atoms were held in that search, so it can miss a state that is lower only once they have moved. For the states that count it found none more than 0.03 eV lower.", "With r²SCAN, VASP also relaxed the states that are stable or nearly so in a larger supercell, of 96 atoms whose images lie 14.1 Å apart, and corrected them likewise. That changed their energies by 0.00 eV at 0. DD-RSH-CAM wasn't run in that cell, and its energies at those charges are given the same changes. Any other charge takes the change of the nearest one that was repeated.", "The defect is neutral at every Fermi level, with no level found in the gap. No positive state was found to be stable in the gap (though the crossing (+2/0) lies only 0.12 eV inside the valence band). No negative state was found to be stable in the gap.", "Counting from the valence-band top, the study from r²SCAN's energies, in HSE06's gap of 2.6 eV, has no level in the gap.", "At a charge of 0, it has 4 Se at 2.59 Å, where Mg had 4 Se at 2.53 Å.", "At a charge of +2 it can rearrange, but the best such structure that was found misses being stable by 0.24 eV where it comes nearest: it has 4 Se at 2.48 to 2.71 Å, where Mg had 4 Se at 2.53 Å, and lies 0.6 Å off the site, and 2 Se atoms have moved 0.9 to 1.0 Å off their sites, and two Se have formed a bond of 2.38 Å.", "The defect's own relaxation in DD-RSH-CAM gained 0.02 eV at +2, 0.00 eV at 0, 0.01 eV at −1 and 0.23 eV at −2."]}, "run_times": ["HSE06 single point, with a search for lower states, in our DFT code (48 atoms): 113 s on 8 vCPUs (AMD EPYC).", "HSE06 relaxation, with a search for lower states, in our DFT code, 5 runs (48 atoms): 54 to 345 s each on 8 vCPUs (AMD EPYC).", "HSE06 band edges of the host in our DFT code (8 atoms): 8 s on 16 vCPUs (AMD EPYC).", "HSE06 relaxation of the host's own cell in our DFT code (8 atoms): 14 s on 8 vCPUs (AMD EPYC).", "HSE06 band edges of the host in our DFT code (8 atoms): 13 s on 8 vCPUs (AMD EPYC).", "DD-RSH-CAM single point, with a search for lower states, in our DFT code (48 atoms): 151 s on 8 vCPUs (AMD EPYC).", "DD-RSH-CAM relaxation, with a search for lower states, in our DFT code, 5 runs (48 atoms): 108 to 1,061 s each on 8 vCPUs (AMD EPYC, Intel Xeon).", "DD-RSH-CAM band edges of the host in our DFT code (8 atoms): 13 s on 16 vCPUs (AMD EPYC).", "DD-RSH-CAM relaxation of the host's own cell in our DFT code (8 atoms): 32 s on 8 vCPUs (Intel Xeon).", "DD-RSH-CAM band edges of the host in our DFT code (8 atoms): 18 s on 8 vCPUs (Intel Xeon).", "HSE06 single point of a reference in our DFT code, 2 runs (2 atoms): 17 s each on 8 vCPUs (AMD EPYC).", "r²SCAN single point, with a search for lower states, in our DFT code, 2 runs (48 atoms): 40 to 113 s each on 8 vCPUs (AMD EPYC, Intel Xeon).", "r²SCAN single point of a reference in our DFT code, 2 runs (2 atoms): 3 to 8 s each on 8 vCPUs (AMD EPYC, Intel Xeon)."]}